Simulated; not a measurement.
{"material": "amorphous SiO₂/largely crystalline HfO₂ with an oxide layer of 50% Gd and 50% Y", "family": "dipole layers between amorphous silica and largely crystalline hafnia", "design": {"dopant": "Y", "codopant": "Gd", "share": 50}, "added_cations_1e14_per_cm2": {"Gd": 3.63, "Y": 3.63}, "method": "Learned potentials made this structure. NEP89 quenched the two films, and PET-MAD relaxed them, and then, with every mass set to 25 u, melted the middle of the stack at 5000 K, held it at 3200 K for 4.5 ps, cooled it to 1400 K in 9 ps and then to 100 K, and relaxed it. r²SCAN in VASP at 420 eV (PAW, Γ point, dipole correction) then relaxed it for up to 12 steps, towards 0.12 eV/Å. Atoms tagged 0 stayed where the potentials put them, and those tagged 2 moved as one body. A threshold shift is the vacuum step of a blank, which is the same stack with a layer of HfO₂, less this stack's. The learned potential is poor for open 4f shells, so it melted Y in place of Gd, and only the DFT relaxation tells the two apart. There Gd is trivalent, with its 4f electrons held in the core, so their levels are left out of the gap. Our DFT code has no PAW file of Eu, Gd or Yb with 4f in the core, so VASP calculated these cells. The undoped ones are our DFT code's.", "check_against_measurements": "This method missed its check: for six elements, differences between mean shifts were 0.32 V off, where 0.25 was allowed and predicting no change gives 0.44. That supports a large change's direction, and not its size. The other quantities are unchecked. Measured with Gd alone, in other stacks: about −0.35 V from a cap of unknown dose, though +0.11 V without the gate's silicon overlayer (Caraveo-Frescas et al., Applied Physics Letters, 2012). Measured with Y alone, in other stacks: −0.14 V for 0.1 nm of its oxide, and −0.22 V for 0.7 nm (Zheng et al., IEEE Transactions on Electron Devices, 2022).", "limits": "There is no silicon channel, gate metal or fixed charge, and the layer was put at the interface by hand. The potentials have no explicit long-range electrostatics. PET-MAD's energies favour large dipoles more than r²SCAN's do, so it probably exaggerates differences between layers. The slab's free faces can set its gap. The melt's height is fixed by an assumed volume for each oxide, which the added thickness mostly repeats.", "note": "This is one small glass. Its step scatters from glass to glass by 0.6 to 1.2 V, depending on the layer, so only the mean of many is a prediction. A state's shares are of its weight inside VASP's PAW spheres, and another division would give other shares.", "zero_of_the_shifts": "The blank only adds HfO₂ to HfO₂, which should shift nothing, yet its vacuum step lies 0.26 ± 0.05 V from that of the stack with no layer, for an unknown cause. So the zero of these shifts is unsure by about that much, and those from the blank were mostly more negative than the measured ones.", "threshold_shift_of_all_cells_V": {"mean": -0.5, "standard_error": 0.072, "cells": 128, "mean_from_the_stack_with_no_layer": -0.236}, "r2SCAN": {"vacuum_step_hafnia_less_silica_eV": -0.948, "slab_gap_eV": 3.905, "highest_filled_state_shares": {"O": 0.95, "Si": 0.0, "Hf": 0.05, "Y": 0.0, "Gd": 0.0}, "lowest_empty_state_shares": {"O": 0.17, "Si": 0.0, "Hf": 0.48, "Y": 0.02, "Gd": 0.33}, "threshold_shift_V": -0.514, "largest_force_left_eV_per_angstrom": 0.108, "dopants": {"Gd": {"effective_coordination_number": 4.91, "oxygen_bond_angstrom": 2.276, "share_of_its_oxygens_on_Si": 0.16, "share_of_its_oxygens_on_Hf": 0.89}, "Y": {"effective_coordination_number": 5.12, "oxygen_bond_angstrom": 2.277, "share_of_its_oxygens_on_Si": 0.45, "share_of_its_oxygens_on_Hf": 0.6}}, "Si_O_Si_bridges": 43, "oxygens_on_one_Si": 10, "O_O_bonds": 0}, "structure_from_the_learned_potentials": {"cell_angstrom": [10.5, 10.5, 29.0], "elements": "O Si O O O O O O O O O O O Si Si Si O O Si Si O O O O Si Si O Si Si O Si O Si O O O O Si O Si Si O O O Si O O O O O Si O O O O O O O Si O Si O Si O O Si Si Si Si O O O Hf O O Hf Hf O O O O O O O O O O O O Hf O O O Hf O Hf O O O O O O Hf O Hf O O Hf Hf Hf O O Hf O O O Hf Hf O O O O Hf O Hf Hf O Hf O Hf O Hf O O Hf Hf O O O Hf O O O Hf Y O O Gd Gd O O Gd O Y O O O Y O Gd Y O O O", "tags": "01100111000100001100110111110001100100111000001010010110000111100011001111121122222111212221111211212221112211212222112211212122112221122211121211111111111111111111", "positions_angstrom": [[9.02, 7.674, 6.024], [6.711, 8.544, 13.68], [2.861, 6.481, 10.849], [6.569, 7.898, 8.634], [5.704, 0.952, 7.676], [2.474, 5.312, 13.428], [7.594, 7.34, 17.046], [2.378, 1.971, 9.594], [7.184, 9.766, 6.087], [5.627, 4.313, 5.458], [6.888, 3.154, 7.343], [0.962, 3.52, 11.497], [9.786, 10.264, 5.984], [10.114, 6.482, 6.363], [3.222, 9.884, 6.305], [6.782, 3.162, 5.715], [2.069, 1.184, 12.543], [10.25, 8.053, 12.465], [4.653, 4.762, 6.724], [9.652, 3.538, 5.999], [5.848, 6.181, 10.433], [0.469, 6.811, 10.209], [3.261, 10.345, 7.857], [5.454, 2.597, 9.768], [6.157, 6.053, 12.02], [1.824, 6.231, 9.632], [2.06, 10.038, 10.272], [9.828, 7.052, 11.319], [9.175, 4.836, 8.621], [6.327, 1.685, 5.224], [5.993, 0.391, 6.152], [7.461, 9.862, 10.335], [2.861, 0.091, 11.599], [0.166, 2.249, 5.858], [3.303, 5.57, 6.3], [9.6, 5.596, 12.032], [5.41, 5.811, 7.69], [2.508, 6.942, 6.717], [7.005, 7.277, 12.713], [5.389, 1.918, 11.276], [7.867, 8.646, 9.37], [2.224, 7.022, 8.309], [3.272, 8.268, 6.224], [9.987, 6.098, 7.955], [8.67, 9.215, 6.515], [1.891, 0.118, 5.683], [8.603, 7.579, 10.358], [4.352, 3.371, 7.561], [6.95, 1.56, 11.504], [10.084, 5.055, 5.552], [0.534, 0.724, 6.387], [9.512, 4.065, 10.007], [1.067, 7.062, 6.005], [2.833, 9.372, 12.666], [6.668, 4.625, 12.484], [8.748, 9.251, 8.137], [8.274, 3.358, 5.143], [9.363, 3.619, 7.582], [5.638, 2.512, 8.149], [4.362, 0.594, 11.199], [7.636, 0.131, 11.762], [4.633, 6.149, 12.662], [9.887, 4.062, 11.58], [4.597, 10.316, 5.584], [0.81, 0.624, 8.016], [6.348, 6.304, 8.89], [2.119, 3.416, 10.311], [3.275, 5.474, 12.035], [2.168, 0.381, 8.906], [7.698, 5.417, 8.885], [7.814, 8.979, 14.822], [1.797, 4.624, 9.262], [9.258, 8.265, 16.084], [2.167, 1.51, 15.617], [3.729, 3.186, 20.215], [1.995, 0.659, 23.424], [2.038, 4.208, 19.669], [0.317, 8.666, 20.189], [3.744, 7.058, 23.856], [3.744, 9.865, 23.797], [7.242, 9.867, 23.804], [7.246, 1.808, 23.855], [3.744, 4.616, 23.802], [5.268, 3.553, 17.748], [7.188, 3.494, 20.163], [6.573, 5.888, 19.005], [8.984, 4.662, 21.848], [3.142, 0.772, 18.333], [8.993, 7.384, 22.041], [8.993, 0.662, 23.427], [5.493, 9.91, 21.843], [4.9, 2.548, 12.697], [3.401, 8.597, 20.044], [4.043, 9.721, 17.283], [6.102, 9.782, 17.745], [1.994, 5.91, 23.429], [1.001, 5.824, 18.835], [5.462, 5.446, 15.3], [8.983, 9.911, 21.842], [4.006, 3.292, 15.066], [7.242, 4.618, 23.81], [5.493, 4.662, 21.847], [5.495, 0.661, 23.428], [10.253, 6.644, 15.963], [2.685, 7.094, 18.496], [1.957, 9.021, 17.965], [3.744, 1.806, 23.854], [0.245, 3.247, 22.329], [9.007, 2.988, 14.699], [0.592, 5.067, 16.781], [1.992, 4.658, 21.846], [9.34, 3.09, 12.739], [3.746, 8.496, 22.326], [1.995, 2.131, 22.037], [5.494, 7.383, 22.043], [1.992, 9.907, 21.841], [2.04, 10.08, 19.712], [5.9, 3.73, 14.13], [0.242, 9.866, 23.794], [0.245, 7.058, 23.854], [7.802, 4.445, 14.994], [0.278, 0.584, 19.169], [0.245, 8.495, 22.324], [9.219, 4.57, 17.522], [7.244, 3.252, 22.331], [9.316, 9.754, 19.686], [7.246, 7.06, 23.857], [3.745, 3.247, 22.328], [2.412, 6.214, 16.65], [5.378, 4.318, 19.646], [0.246, 1.807, 23.853], [8.993, 5.912, 23.432], [5.496, 2.134, 22.042], [7.561, 8.64, 20.042], [6.448, 7.936, 18.528], [5.495, 5.911, 23.432], [8.994, 2.135, 22.04], [0.243, 4.616, 23.8], [9.18, 1.503, 16.108], [3.652, 2.467, 16.865], [3.645, 5.626, 19.476], [1.994, 7.381, 22.039], [4.852, 0.792, 16.127], [7.244, 8.5, 22.328], [0.564, 0.574, 16.84], [0.076, 9.584, 15.293], [3.243, 9.124, 15.593], [7.206, 0.463, 16.145], [4.145, 10.396, 14.156], [6.542, 9.92, 12.814], [3.352, 3.998, 11.261], [7.009, 5.205, 16.827], [2.064, 3.522, 17.716], [0.417, 9.863, 13.163], [9.104, 9.554, 17.66], [5.293, 8.441, 14.412], [0.392, 3.765, 15.179], [3.798, 6.779, 14.997], [6.994, 2.078, 14.681], [8.972, 4.662, 19.661], [2.144, 3.064, 13.855], [4.53, 7.697, 17.687], [0.238, 3.487, 20.208], [9.086, 0.184, 12.399]]}, "structure_after_r2SCAN": {"cell_angstrom": [10.5, 10.5, 29.0], "elements": "O Si O O O O O O O O O O O Si Si Si O O Si Si O O O O Si Si O Si Si O Si O Si O O O O Si O Si Si O O O Si O O O O O Si O O O O O O O Si O Si O Si O O Si Si Si Si O O O Hf O O Hf Hf O O O O O O O O O O O O Hf O O O Hf O Hf O O O O O O Hf O Hf O O Hf Hf Hf O O Hf O O O Hf Hf O O O O Hf O Hf Hf O Hf O Hf O Hf O O Hf Hf O O O Hf O O O Hf Y O O Gd Gd O O Gd O Y O O O Y O Gd Y O O O", "tags": "01100111000100001100110111110001100100111000001010010110000111100011001111121122222111212221111211212221112211212222112211212122112221122211121211111111111111111111", "positions_angstrom": [[9.02, 7.674, 6.024], [6.914, 8.291, 13.621], [2.888, 6.404, 10.861], [6.569, 7.898, 8.634], [5.704, 0.952, 7.676], [2.643, 5.094, 13.427], [7.884, 6.882, 16.843], [2.438, 1.93, 9.558], [7.184, 9.766, 6.087], [5.627, 4.313, 5.458], [6.888, 3.154, 7.343], [1.052, 3.496, 11.426], [9.786, 10.264, 5.984], [10.114, 6.482, 6.363], [3.222, 9.884, 6.305], [6.782, 3.162, 5.715], [2.134, 1.015, 12.371], [10.23, 7.955, 12.435], [4.653, 4.762, 6.724], [9.652, 3.538, 5.999], [5.818, 6.131, 10.4], [0.495, 6.677, 10.215], [3.261, 10.345, 7.857], [5.503, 2.526, 9.766], [6.208, 5.883, 11.95], [1.87, 6.178, 9.618], [2.054, 9.94, 10.198], [9.834, 6.939, 11.295], [9.175, 4.836, 8.621], [6.327, 1.685, 5.224], [5.993, 0.391, 6.152], [7.584, 9.808, 10.373], [2.945, -0.1, 11.495], [0.166, 2.249, 5.858], [3.303, 5.57, 6.3], [9.617, 5.487, 12.021], [5.41, 5.811, 7.69], [2.508, 6.942, 6.717], [7.15, 7.043, 12.621], [5.414, 1.741, 11.206], [7.9, 8.603, 9.365], [2.224, 7.022, 8.309], [3.272, 8.268, 6.224], [9.987, 6.098, 7.955], [8.67, 9.215, 6.515], [1.891, 0.118, 5.683], [8.646, 7.496, 10.301], [4.352, 3.371, 7.561], [6.963, 1.432, 11.556], [10.084, 5.055, 5.552], [0.534, 0.724, 6.387], [9.556, 4.04, 9.966], [1.067, 7.062, 6.005], [2.918, 9.176, 12.545], [6.654, 4.397, 12.284], [8.748, 9.251, 8.137], [8.274, 3.358, 5.143], [9.363, 3.619, 7.582], [5.638, 2.512, 8.149], [4.439, 0.397, 11.045], [7.726, 0.037, 11.816], [4.716, 6.073, 12.626], [9.958, 3.974, 11.526], [4.597, 10.316, 5.584], [0.81, 0.624, 8.016], [6.348, 6.304, 8.89], [2.2, 3.385, 10.25], [3.357, 5.379, 12.011], [2.168, 0.381, 8.906], [7.698, 5.417, 8.885], [8.119, 8.638, 14.671], [1.896, 4.586, 9.19], [9.556, 7.842, 15.876], [2.541, 1.015, 15.31], [4.048, 2.591, 19.922], [2.315, 0.003, 23.125], [2.348, 3.608, 19.4], [0.599, 8.055, 19.903], [4.064, 6.402, 23.557], [4.064, 9.209, 23.498], [7.563, 9.211, 23.505], [7.566, 1.152, 23.556], [4.064, 3.96, 23.503], [5.59, 3.029, 17.509], [7.51, 2.902, 19.862], [6.815, 5.362, 18.787], [9.304, 4.006, 21.549], [3.31, 0.222, 18.11], [9.313, 6.728, 21.742], [9.314, 0.006, 23.128], [5.813, 9.254, 21.544], [4.853, 2.322, 12.625], [3.737, 8.015, 19.773], [4.313, 9.201, 17.147], [6.345, 9.25, 17.615], [2.315, 5.254, 23.13], [1.267, 5.222, 18.616], [5.728, 5.057, 15.094], [9.303, 9.255, 21.543], [4.296, 2.924, 14.989], [7.562, 3.962, 23.511], [5.813, 4.006, 21.548], [5.816, 0.004, 23.129], [10.522, 6.198, 15.848], [2.961, 6.517, 18.309], [2.236, 8.408, 17.777], [4.064, 1.15, 23.555], [0.565, 2.59, 22.03], [9.243, 2.596, 14.5], [0.874, 4.579, 16.531], [2.312, 4.002, 21.547], [9.406, 2.887, 12.553], [4.066, 7.84, 22.026], [2.315, 1.475, 21.738], [5.814, 6.727, 21.744], [2.312, 9.25, 21.542], [2.282, 9.48, 19.466], [6.123, 3.396, 13.966], [0.562, 9.21, 23.495], [0.565, 6.402, 23.555], [8.065, 4.097, 14.674], [0.552, 0.005, 18.985], [0.565, 7.839, 22.025], [9.508, 3.983, 17.184], [7.564, 2.595, 22.032], [9.598, 9.17, 19.445], [7.566, 6.404, 23.558], [4.065, 2.591, 22.029], [2.671, 5.677, 16.472], [5.697, 3.757, 19.4], [0.566, 1.151, 23.554], [9.313, 5.256, 23.133], [5.817, 1.478, 21.743], [7.876, 8.017, 19.79], [6.697, 7.396, 18.311], [5.815, 5.255, 23.133], [9.314, 1.479, 21.741], [0.563, 3.96, 23.5], [9.514, 1.07, 15.86], [3.974, 1.984, 16.681], [3.931, 5.031, 19.232], [2.314, 6.724, 21.74], [5.123, 0.339, 16.07], [7.564, 7.844, 22.029], [0.896, 0.178, 16.648], [0.384, 9.163, 15.157], [3.426, 8.721, 15.475], [7.492, 0.045, 16.028], [4.269, 10.121, 14.091], [6.67, 9.71, 12.826], [3.454, 3.928, 11.19], [7.317, 4.733, 16.597], [2.309, 2.942, 17.456], [0.54, 9.721, 13.086], [9.349, 9.114, 17.427], [5.563, 8.174, 14.455], [0.66, 3.321, 14.92], [4.065, 6.467, 14.964], [7.201, 1.754, 14.615], [9.329, 4.095, 19.367], [2.489, 2.79, 13.681], [4.775, 7.14, 17.4], [0.561, 2.855, 19.931], [9.158, 0.145, 12.503]]}, "run_times": ["melt and quench of 2 cells with the learned potential PET-MAD, 64 runs (164 atoms): 1,919 to 4,267 s each on 4 vCPUs (AMD EPYC, Intel Xeon).", "r²SCAN relaxation in VASP, 128 runs (164 atoms): 941 to 3,904 s each on 16 vCPUs (AMD EPYC, Intel Xeon).", "HSE06 single point in VASP, 4 runs (164 atoms): 1,253 to 2,311 s each on 16 vCPUs (AMD EPYC, Intel Xeon)."]}